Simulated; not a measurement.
{"property": "migration barrier, by several methods", "host": "In2O3", "host_structure": "bixbyite", "defect": "interstitial Sb", "charge": 5, "unpaired_electrons": 0, "definition": "The highest point of the lowest path that was found on which the guest can travel without end in at least one direction, counted from the defect's lowest form (a form is a relaxed local minimum), at a fixed charge and spin. As for diffusion in equilibrium, the path needn't pass through that form, though a guest that starts there has to get out of it first. The guest may take a host atom's site while that atom stays beside it (within 3.3 Å for the lowest form, unless the path has a lower one, and about 4.7 Å on the way, or 0.3 Å more in the larger cell). It leaves out the energy to form the defect, and any trapping at others. That path is r²SCAN's, for travel in all three dimensions. A rough first look in r²SCAN tried the charges +5, +3, +1 and −1, and set aside −1, for which it had no lowest form that held its carriers. This one was taken as the lowest of the rest over part of the gap. It needn't be the stable one at a given Fermi level.", "in_every_method": "The structures are r²SCAN's, in fixed supercells on the host's r²SCAN lattice, and the other methods' values are at those. A method shares the doubts of those that it builds on. There is no zero-point, thermal or spin–orbit term, and the two functionals have no added dispersion term. The values are for supercells with no spin polarisation, and a state with opposite moments on two parts of the defect can be lower. A charged cell has a uniform background, and no correction, which would nearly cancel in a barrier.", "check_against_measurements": "The only measured barriers of interstitials in oxides were of H, Li and He in TiO₂, SnO₂ and In₂O₃. The methods agreed far better with each other than with those. The search can miss a lower form or path, which no later method would mend, and a measured barrier can include trapping or be along a harder direction.", "methods": [{"method": "r²SCAN", "program": "dft", "how": "Plane-wave PAW DFT, on the host's r²SCAN lattice, with the supercell fixed and all atoms free. Forms were relaxed from many starts and joined by climbing-image elastic bands, in r²SCAN at 420 eV, in 80 sites with one mean-value k-point. The search then went on from its low forms and hops in 320 sites with one mean-value k-point. In all it took 187 relaxations and 104 bands in r²SCAN. r²SCAN's barrier is from single points on the deciding structures, at 520 eV with 2×2×2 k-points. Those runs were made earlier, and aren't among the times below.", "known_error": "It missed 5 measured barriers in oxides by 0.42 eV on average (at worst 1.16 too low).", "doubts": ["Some of these results are doubtful; see the notes after them."], "barrier_eV": 1.81, "notes_on_the_results": {"doubts": ["In r²SCAN a form with the displaced host atom further from the guest, or the host further rearranged, lies up to 1.4 eV below the lowest compact form. It isn't the zero here, so the barrier may be too low by that much, or the defect may break up before it travels."]}}, {"method": "HSE06", "program": "dft", "how": "r²SCAN's value, plus the change from r²SCAN to HSE06 in self-consistent single points, in 80 sites at 520 eV with one mean-value k-point.", "known_error": "It missed 5 measured barriers in oxides by 0.44 eV on average (at worst 1.17 too low).", "doubts": ["Some of these results are doubtful; see the notes after them."], "barrier_eV": 1.58, "notes_on_the_results": {"doubts": ["r²SCAN's value in the smaller cell, where this and the later corrections are taken, differs from the larger cell's by 0.22 eV."]}}, {"method": "RPA+ on r²SCAN's orbitals", "program": "dft", "how": "r²SCAN's value, plus the change from r²SCAN to exact exchange with random-phase correlation and a local short-range correction, evaluated once on r²SCAN's orbitals. That is for the whole cell of 80 sites at 500 eV, without the cores' correlation, at the one k-point (½, ½, 0).", "known_error": "It missed 5 measured barriers in oxides by 0.47 eV on average (at worst 1.16 too low). Another k-point moved its change by up to 0.24 eV in a test with a small gap, and by 0.03 or less in four others.", "barrier_eV": 1.75, "each_run_with_its_scf": ["22.0 minutes on 32 vCPUs, with 23 GiB", "21.1 minutes on 32 vCPUs, with 23 GiB"]}, {"method": "RPA+ on HSE06's orbitals", "program": "dft", "how": "HSE06's value, plus the change from HSE06 to exact exchange with random-phase correlation and a local short-range correction, evaluated once on HSE06's orbitals. That is for the whole cell of 80 sites at 500 eV, without the cores' correlation, at the one k-point (½, ½, 0).", "known_error": "It missed 5 measured barriers in oxides by 0.47 eV on average (at worst 1.16 too low). Other k-points moved its change by up to 0.05 eV in five hops in Si and Ge.", "barrier_eV": 1.7, "each_run_with_its_scf": ["23.4 minutes on 32 vCPUs, with 27 GiB", "24.4 minutes on 32 vCPUs, with 27 GiB"]}, {"method": "CCSD(T) embedded in RPA+", "program": "dft", "how": "The value in RPA+ on HSE06's orbitals, plus the change when coupled cluster with singles, doubles and perturbative triples replaces it for a region around the defect, in the same cell and at the same k-point. It keeps about 8 to 11 virtual natural orbitals for each occupied one, with an MP2 correction for more. The rest of the crystal stays in RPA+.", "known_error": "It missed 5 measured barriers in oxides by 0.46 eV on average (at worst 1.13 too low). A larger region or more virtual orbitals moved it by up to 0.03 eV in five simple closed-shell hops.", "why_null": "It wasn't run, since a region of whole shells, with all the nearest neighbours of the atoms that change, would have over about 48 occupied orbitals, the limit that was set for these machines' memory.", "barrier_eV": null}], "structures": {"about": "r²SCAN's places in the smaller cell, in Å, of the atoms near the change, at the minimum and then at the saddle, where like atoms are paired by nearness. The saddle needn't lie beside the minimum, so the arrows needn't show a single hop, and an atom's periodic image may be nearer to the guest than the place that is shown.", "unit_cell_ang": [[10.157, 0.0, 0.0], [0.0, 10.157, 0.0], [0.0, 0.0, 10.157]], "supercell_ang": [[0.0, 10.157, 0.0], [10.157, 0.0, 0.0], [0.0, 0.0, -10.157]], "atoms": ["Sb 0.00 0.00 0.00 → -0.24 -0.41 -2.27", "In -1.61 -1.60 1.60 → -0.27 -0.30 0.59", "In -0.17 -2.44 -2.42 → 0.18 -3.23 -2.72", "O -1.61 -1.21 -3.52 → -1.62 -0.83 -3.58", "O 1.20 -1.01 -1.16 → 1.23 -0.87 -1.08", "O 1.16 1.20 1.01 → 1.11 1.19 1.25", "O -1.01 1.16 -1.20 → -1.09 1.06 -1.30", "O -1.19 -3.97 -3.44 → -1.37 -4.03 -3.60", "O 0.75 -3.85 -1.17 → 0.90 -4.01 -1.07", "O 0.74 1.15 -3.50 → 0.68 0.99 -3.31", "O -1.42 -1.41 -0.59 → -1.36 -1.54 -1.01", "O -1.41 0.59 1.42 → -1.71 0.81 1.53", "O 0.59 -1.42 1.41 → 0.83 -1.62 1.72", "O 1.13 -1.61 -3.92 → 0.95 -1.56 -3.65", "O -1.62 -3.72 1.17 → -1.52 -3.81 1.11", "O -1.17 -1.62 3.72 → -1.26 -1.60 3.82", "O -3.73 -1.17 1.62 → -3.81 -1.21 1.51", "In -3.34 -3.02 0.03 → -3.09 -2.80 0.19", "In -3.02 -0.03 3.34 → -2.83 -0.17 3.07", "In -0.03 -3.33 3.01 → -0.22 -3.16 2.78", "In -2.76 -0.22 -2.02 → -3.09 -0.26 -2.04", "In 2.35 -0.14 -2.74 → 2.66 -0.21 -2.59", "In -0.21 -0.19 -4.89 → -0.21 -0.22 -5.20", "O 1.21 -3.98 -5.67 → 1.06 -3.82 -5.66", "In -0.22 2.02 2.76 → -0.21 2.06 2.73", "In -0.22 -5.37 -4.81 → -0.32 -5.43 -5.00", "In -0.14 2.74 -2.35 → -0.21 2.80 -2.31", "In 2.34 -5.27 -1.99 → 2.44 -5.41 -1.95", "In 2.42 -0.17 2.44 → 2.39 -0.18 2.43", "O 1.25 -6.26 -3.52 → 1.18 -6.27 -3.53"]}, "run_times": ["r²SCAN single point, in the DFT code, 2 runs (81 atoms): 9 to 11 s each on 16 vCPUs (AMD EPYC).", "HSE06 single point, in the DFT code, 2 runs (81 atoms): 47 to 60 s each on 16 vCPUs (AMD EPYC).", "RPA+ single point on r²SCAN's orbitals, in the DFT code, 2 runs (81 atoms): 1,269 to 1,322 s each on 32 vCPUs (AMD EPYC).", "RPA+ single point on HSE06's orbitals, in the DFT code, 2 runs (81 atoms): 1,409 to 1,467 s each on 32 vCPUs (AMD EPYC)."]}